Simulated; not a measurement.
{"material": "amorphous SiO₂/largely crystalline HfO₂ with an oxide layer of 75% Sr and 25% Ta", "family": "dipole layers between amorphous silica and largely crystalline hafnia", "design": {"dopant": "Sr", "codopant": "Ta", "share": 25}, "added_cations_1e14_per_cm2": {"Sr": 5.44, "Ta": 1.81}, "method": "Learned potentials made this structure. NEP89 quenched the two films, and PET-MAD relaxed them, and then, with every mass set to 25 u, melted the middle of the stack at 5000 K, held it at 3200 K for 4.5 ps, cooled it to 1400 K in 9 ps and then to 100 K, and relaxed it. r²SCAN at 500 eV (PAW, Γ point, dipole correction) then relaxed it for up to 12 steps, towards 0.12 eV/Å. Atoms tagged 0 stayed where the potentials put them, and those tagged 2 moved as one body. The undoped stacks' and crystalline oxides' values were calculated beforehand in the DFT code, with the same PAW files. A threshold shift is the vacuum step of a blank, which is the same stack with a layer of HfO₂, less this stack's.", "check_against_measurements": "This method missed its check: for six elements, differences between mean shifts were 0.32 V off, where 0.25 was allowed and predicting no change gives 0.44. That supports a large change's direction, and not its size. The other quantities are unchecked. Measured with Sr alone, in other stacks: the most negative of five caps of unknown dose (Kirsch et al., Applied Physics Letters, 2008), whose shifts were 0.25 to 0.6 V in size (Sivasubramani et al., VLSI Symposium 2007).", "limits": "There is no silicon channel, gate metal or fixed charge, and the layer was put at the interface by hand. The potentials have no explicit long-range electrostatics. PET-MAD's energies favour large dipoles more than r²SCAN's do, so it probably exaggerates differences between layers. The slab's free faces can set its gap. The melt's height is fixed by an assumed volume for each oxide, which the added thickness mostly repeats.", "note": "This is one small glass. Its step scatters from glass to glass by 0.6 to 1.2 V, depending on the layer, so only the mean of many is a prediction. A state's shares are as the DFT code divides it among the atoms, and another division would give other shares.", "zero_of_the_shifts": "The blank only adds HfO₂ to HfO₂, which should shift nothing, yet its vacuum step lies 0.26 ± 0.05 V from that of the stack with no layer, for an unknown cause. So the zero of these shifts is unsure by about that much, and those from the blank were mostly more negative than the measured ones.", "threshold_shift_of_all_cells_V": {"mean": -0.908, "standard_error": 0.078, "cells": 128, "mean_from_the_stack_with_no_layer": -0.643}, "r2SCAN": {"vacuum_step_hafnia_less_silica_eV": -0.522, "slab_gap_eV": 4.103, "highest_filled_state_shares": {"Si": 0.02, "O": 0.95, "Hf": 0.02, "Ta": 0.0, "Sr": 0.01}, "lowest_empty_state_shares": {"Si": 0.0, "O": 0.39, "Hf": 0.61, "Ta": 0.0, "Sr": 0.0}, "threshold_shift_V": -1.022, "largest_force_left_eV_per_angstrom": 0.061, "dopants": {"Sr": {"effective_coordination_number": 5.11, "oxygen_bond_angstrom": 2.52, "share_of_its_oxygens_on_Si": 0.38, "share_of_its_oxygens_on_Hf": 0.46}, "Ta": {"effective_coordination_number": 4.46, "oxygen_bond_angstrom": 1.905, "share_of_its_oxygens_on_Si": 0.3, "share_of_its_oxygens_on_Hf": 0.3}}, "Si_O_Si_bridges": 44, "oxygens_on_one_Si": 8, "O_O_bonds": 0}, "structure_from_the_learned_potentials": {"cell_angstrom": [10.5, 10.5, 29.0], "elements": "Si O Si Si Si O O O O Si O O Si O O O O O Si O O Si O O Si Si O Si O Si O O O O Si O O Si O Si O O O Si Si O Si Si Si O Si O O O Si O O O O O O O O Si O O O O O Si O O Hf O Hf O O O O O O Hf O O O Hf Hf O Hf O O Hf Hf Hf O O Hf O Hf O O Hf Hf Hf O Hf O O O Hf O O Hf Hf Hf O O O O O O Hf O O Hf O O O O O O O O O O Hf O O Hf Hf O O O O O Ta O Sr Ta O Sr Sr O Sr O O O Sr Sr O O O O", "tags": "0000100111000100000111001101100111011011100001101100001110011011110010002212121222122121222221112111211221222211221221211221112222211111121111111111111111111111111", "positions_angstrom": [[8.664, 9.329, 6.143], [10.185, 8.838, 6.082], [7.684, 6.596, 5.996], [7.259, 2.282, 8.422], [7.936, 8.676, 11.519], [2.057, 10.131, 6.064], [5.978, 1.662, 7.628], [2.684, 5.393, 11.137], [4.194, 7.394, 11.884], [2.837, 2.403, 8.969], [9.453, 3.037, 5.149], [3.985, 9.291, 7.539], [4.941, 5.082, 6.169], [9.869, 10.128, 9.203], [10.035, 4.465, 7.398], [1.264, 8.725, 8.128], [8.048, 9.364, 7.663], [1.68, 3.224, 8.195], [7.469, 8.053, 8.462], [4.281, 9.881, 12.911], [3.557, 7.296, 9.356], [0.109, 7.664, 12.115], [6.226, 5.941, 5.653], [8.746, 0.332, 5.532], [5.292, 4.393, 9.091], [3.869, 6.37, 10.67], [8.416, 2.32, 7.306], [9.095, 0.583, 10.241], [4.207, 3.205, 9.208], [5.539, 1.998, 6.082], [4.389, 0.881, 5.812], [8.207, 4.996, 16.865], [0.299, 8.018, 10.538], [7.867, 1.426, 9.649], [3.386, 0.126, 6.853], [2.449, 2.044, 10.514], [0.493, 4.877, 9.864], [2.026, 5.938, 6.016], [8.491, 10.216, 11.474], [4.885, 8.894, 11.83], [6.769, 3.713, 9.021], [6.88, 1.986, 5.16], [7.811, 8.13, 5.395], [4.512, 8.522, 8.84], [0.859, 4.606, 8.312], [10.29, 1.494, 10.888], [1.365, 1.017, 11.147], [1.22, 8.806, 6.506], [1.132, 4.876, 11.388], [5.15, 5.398, 10.35], [9.922, 4.499, 5.769], [8.8, 5.603, 5.374], [1.813, 5.718, 7.617], [5.887, 7.891, 8.322], [6.772, 3.143, 14.965], [1.028, 3.59, 12.279], [6.482, 8.626, 12.171], [4.932, 5.23, 7.773], [3.539, 5.602, 5.551], [1.691, 10.156, 10.321], [9.004, 7.872, 12.46], [0.9, 5.006, 5.253], [4.803, 9.377, 10.227], [0.672, 9.208, 9.519], [7.919, 8.078, 10.008], [6.153, 2.362, 13.722], [4.967, 3.49, 5.858], [1.839, 7.519, 5.763], [0.457, 6.101, 12.267], [8.409, 1.913, 5.735], [7.998, 6.759, 7.61], [3.024, 1.074, 8.097], [6.168, 5.31, 22.325], [7.28, 3.56, 22.035], [4.517, 10.363, 19.651], [10.001, 0.058, 21.837], [5.864, 4.454, 15.347], [7.61, 1.811, 23.849], [7.099, 8.915, 16.498], [4.801, 1.808, 23.801], [10.0, 3.553, 21.833], [3.504, 0.057, 23.424], [2.853, 4.966, 16.511], [2.031, 0.057, 22.032], [7.281, 0.062, 22.035], [1.961, 8.764, 18.314], [0.916, 1.807, 22.314], [5.911, 5.329, 20.253], [0.918, 8.808, 22.316], [2.359, 8.808, 23.846], [2.359, 1.81, 23.84], [8.756, 3.558, 23.422], [0.918, 5.306, 22.315], [9.954, 3.687, 19.728], [8.28, 0.466, 18.609], [8.272, 7.178, 18.276], [6.169, 8.812, 22.323], [3.378, 5.441, 19.919], [9.807, 7.125, 19.683], [8.746, 5.388, 20.021], [4.752, 0.06, 21.841], [4.561, 7.039, 19.653], [2.007, 5.325, 18.361], [8.755, 0.06, 23.424], [7.612, 5.309, 23.851], [4.729, 5.672, 16.432], [10.053, 1.808, 23.793], [4.802, 5.309, 23.799], [2.03, 7.058, 22.033], [6.165, 1.811, 22.324], [0.023, 0.115, 14.938], [3.176, 10.466, 18.184], [3.504, 7.057, 23.425], [3.502, 3.558, 23.424], [10.006, 10.48, 19.643], [9.998, 7.056, 21.833], [4.802, 8.807, 23.796], [0.513, 10.188, 17.993], [2.359, 5.307, 23.845], [8.771, 8.88, 19.958], [0.776, 8.8, 20.152], [8.758, 7.058, 23.424], [7.612, 8.814, 23.85], [0.326, 1.845, 20.096], [4.47, 3.691, 19.746], [0.224, 4.082, 17.835], [4.751, 7.058, 21.84], [10.054, 5.306, 23.79], [4.751, 3.558, 21.841], [2.031, 3.559, 22.028], [10.054, 8.803, 23.792], [5.758, 6.559, 17.994], [8.387, 3.569, 14.72], [5.93, 8.77, 20.014], [5.48, 1.801, 20.025], [7.333, 9.088, 18.422], [3.253, 7.079, 17.996], [7.28, 7.061, 22.04], [6.801, 1.887, 18.182], [7.302, 5.249, 18.619], [2.826, 3.303, 18.766], [0.683, 7.017, 18.18], [5.704, 3.777, 18.158], [0.429, 2.903, 15.419], [2.041, 8.77, 15.863], [1.608, 9.991, 14.452], [6.874, 2.12, 16.266], [4.804, 9.484, 15.749], [9.799, 4.24, 16.016], [5.78, 0.042, 18.102], [9.903, 2.08, 13.449], [3.958, 1.821, 13.079], [10.419, 5.789, 15.295], [1.771, 1.773, 17.126], [8.157, 3.175, 18.978], [1.054, 8.448, 13.163], [1.57, 0.772, 12.704], [2.137, 6.55, 14.573], [8.463, 7.258, 15.707], [4.475, 7.091, 15.217], [3.372, 8.687, 19.942], [0.748, 5.267, 20.171], [2.912, 0.735, 15.059]]}, "structure_after_r2SCAN": {"cell_angstrom": [10.5, 10.5, 29.0], "elements": "Si O Si Si Si O O O O Si O O Si O O O O O Si O O Si O O Si Si O Si O Si O O O O Si O O Si O Si O O O Si Si O Si Si Si O Si O O O Si O O O O O O O O Si O O O O O Si O O Hf O Hf O O O O O O Hf O O O Hf Hf O Hf O O Hf Hf Hf O O Hf O Hf O O Hf Hf Hf O Hf O O O Hf O O Hf Hf Hf O O O O O O Hf O O Hf O O O O O O O O O O Hf O O Hf Hf O O O O O Ta O Sr Ta O Sr Sr O Sr O O O Sr Sr O O O O", "tags": "0000100111000100000111001101100111011011100001101100001110011011110010002212121222122121222221112111211221222211221221211221112222211111121111111111111111111111111", "positions_angstrom": [[8.664, 9.329, 6.143], [10.185, 8.838, 6.082], [7.684, 6.596, 5.996], [7.259, 2.282, 8.422], [7.907, 8.7, 11.504], [2.057, 10.131, 6.064], [5.978, 1.662, 7.628], [2.712, 5.39, 11.097], [4.184, 7.444, 11.857], [2.859, 2.42, 8.95], [9.453, 3.037, 5.149], [3.985, 9.291, 7.539], [4.941, 5.082, 6.169], [9.849, 10.172, 9.129], [10.035, 4.465, 7.398], [1.264, 8.725, 8.128], [8.048, 9.364, 7.663], [1.68, 3.224, 8.195], [7.469, 8.053, 8.462], [4.24, 9.978, 12.845], [3.557, 7.299, 9.34], [0.068, 7.74, 12.08], [6.226, 5.941, 5.653], [8.746, 0.332, 5.532], [5.31, 4.408, 9.095], [3.885, 6.392, 10.664], [8.416, 2.32, 7.306], [9.074, 0.595, 10.192], [4.23, 3.212, 9.19], [5.539, 1.998, 6.082], [4.389, 0.881, 5.812], [7.947, 5.322, 16.517], [0.222, 8.079, 10.499], [7.804, 1.4, 9.645], [3.386, 0.126, 6.853], [2.443, 2.089, 10.483], [0.486, 4.942, 9.84], [2.026, 5.938, 6.016], [8.521, 10.214, 11.434], [4.858, 8.954, 11.811], [6.786, 3.726, 9.002], [6.88, 1.986, 5.16], [7.811, 8.13, 5.395], [4.512, 8.522, 8.84], [0.859, 4.606, 8.312], [10.248, 1.565, 10.774], [1.31, 1.092, 11.068], [1.22, 8.806, 6.506], [1.142, 4.945, 11.355], [5.177, 5.43, 10.34], [9.922, 4.499, 5.769], [8.8, 5.603, 5.374], [1.813, 5.718, 7.617], [5.887, 7.891, 8.322], [6.644, 3.388, 14.617], [0.985, 3.644, 12.202], [6.46, 8.694, 12.172], [4.932, 5.23, 7.773], [3.539, 5.602, 5.551], [1.649, 10.215, 10.276], [8.955, 7.867, 12.443], [0.9, 5.006, 5.253], [4.802, 9.404, 10.201], [0.64, 9.252, 9.487], [7.894, 8.079, 10.007], [6.11, 2.52, 13.391], [4.967, 3.49, 5.858], [1.839, 7.519, 5.763], [0.537, 6.21, 12.225], [8.409, 1.913, 5.735], [7.998, 6.759, 7.61], [3.024, 1.074, 8.097], [5.983, 5.676, 22.016], [7.094, 3.926, 21.725], [4.354, 10.719, 19.353], [9.816, 0.424, 21.528], [5.644, 4.644, 14.927], [7.425, 2.177, 23.539], [6.993, 9.281, 16.183], [4.616, 2.174, 23.491], [9.815, 3.919, 21.523], [3.318, 0.423, 23.114], [2.742, 5.224, 16.277], [1.846, 0.423, 21.722], [7.096, 0.428, 21.726], [1.801, 9.117, 18.032], [0.731, 2.173, 22.004], [5.752, 5.682, 19.935], [0.733, 9.173, 22.007], [2.174, 9.174, 23.537], [2.174, 2.176, 23.53], [8.57, 3.923, 23.112], [0.733, 5.672, 22.006], [9.769, 4.043, 19.432], [8.101, 0.84, 18.323], [8.116, 7.508, 17.97], [5.984, 9.178, 22.014], [3.225, 5.797, 19.643], [9.645, 7.483, 19.38], [8.582, 5.746, 19.736], [4.567, 0.426, 21.531], [4.403, 7.396, 19.344], [1.847, 5.685, 18.112], [8.57, 0.426, 23.114], [7.427, 5.674, 23.541], [4.65, 5.832, 16.178], [9.868, 2.174, 23.484], [4.617, 5.675, 23.49], [1.845, 7.423, 21.723], [5.98, 2.177, 22.015], [-0.141, 0.351, 14.798], [2.978, 10.862, 17.949], [3.319, 7.422, 23.115], [3.316, 3.923, 23.114], [9.832, 10.842, 19.337], [9.813, 7.422, 21.524], [4.617, 9.173, 23.487], [0.338, 10.533, 17.698], [2.174, 5.673, 23.536], [8.599, 9.237, 19.633], [0.597, 9.162, 19.857], [8.573, 7.424, 23.115], [7.427, 9.18, 23.541], [0.144, 2.207, 19.779], [4.299, 4.046, 19.446], [0.021, 4.475, 17.549], [4.566, 7.424, 21.531], [9.868, 5.672, 23.48], [4.566, 3.924, 21.532], [1.846, 3.925, 21.719], [9.869, 9.169, 23.483], [5.608, 6.915, 17.677], [8.226, 3.894, 14.382], [5.771, 9.12, 19.707], [5.333, 2.171, 19.705], [7.181, 9.441, 18.114], [3.081, 7.402, 17.726], [7.095, 7.427, 21.731], [6.635, 2.235, 17.879], [7.152, 5.624, 18.336], [2.627, 3.652, 18.539], [0.53, 7.363, 17.899], [5.49, 4.162, 17.803], [0.194, 3.201, 15.21], [1.932, 9.014, 15.746], [1.451, 10.228, 14.346], [6.76, 2.439, 15.965], [4.68, 9.704, 15.509], [9.584, 4.581, 15.741], [5.608, 0.378, 17.787], [9.728, 2.258, 13.306], [3.863, 1.986, 12.949], [10.212, 6.126, 15.026], [1.588, 2.138, 16.913], [7.974, 3.554, 18.648], [0.945, 8.63, 13.086], [1.483, 0.876, 12.616], [2.031, 6.797, 14.501], [8.156, 7.529, 15.313], [4.404, 7.293, 14.998], [3.221, 9.039, 19.639], [0.577, 5.618, 19.871], [2.758, 0.978, 14.913]]}, "run_times": ["melt and quench of 2 cells with the learned potential PET-MAD, 64 runs (163 atoms): 2,571 to 5,003 s each on 4 vCPUs (AMD EPYC, Intel Xeon).", "r²SCAN relaxation, 128 runs (163 atoms): 130 to 856 s each on 16 vCPUs (AMD EPYC, Intel Xeon).", "HSE06 single point, 4 runs (163 atoms): 419 to 709 s each on 16 vCPUs (AMD EPYC, Intel Xeon)."]}